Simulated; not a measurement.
{"formula": "Ga2O3", "space_group": "C2/m", "property": "point defect", "of": {"defect": "Br on O's site", "site": ["O", "4i", 0.1642, 0, 0.6092]}, "method": {"name": "r²SCAN supercell at one k-point, searched from several starting structures in PBEsol, relaxed in VASP, given its energies by single points in our DFT code, corrected for its size, and set against HSE06's band edges, with VASP's changes of energy in a larger supercell of 160 atoms", "program": "VASP 6.6.1 for the supercells' structures, with our DFT code for their energies, our DFT code for the band edges and the permittivity, and pydefect 0.10.1 for the correction", "known_error": "This sort of defect wasn't checked systematically, but donors' levels deeper than 0.1 eV were 0.4 eV from measured ones on average, and anion vacancies' 0.6 eV; formation energies were 0.5 eV off for Schottky and Frenkel pairs, nearly all in halides, and a like calculation of neutral oxygen vacancies was 0.8 eV off; those tests had no larger supercell. All those tests but the oxygen vacancies' had VASP's energies for the supercells, and not our DFT code's. The cells weren't relaxed again in our DFT code, which would usually change the energies only slightly."}, "notes": ["Only the nearest neighbours are listed, so longer bonds may be left out. An element's sites are numbered in the order in which the structure lists them. HSE06 often makes so wide a gap too narrow, by a few tenths of an eV or, in the widest, by over 2 eV, so levels may lie further from one edge or both than is given, and one just inside the true gap may be missed. The edges' error also passes into the formation energies of charged states, and of those with a shallow or localised carrier.", "The remaining notes are on the crystal's structure and ground state.", "The gap in r²SCAN is typically 20 to 30% too narrow, by our tests."], "caution": "Some of these results are doubtful; see the notes after them.", "values": {"host_band_gap_eV": 4.18, "stable_charges": [1, 0], "further_charges_may_be_stable": true, "transition_levels": [{"charges": "+1/0", "above_valence_band_eV": 4.15, "below_conduction_band_eV": 0.03, "kind": "shallow donor"}], "formation_energy_with_fermi_level_at_valence_band_top_eV": {"+1": -1.04, "0": 3.11}, "formation_energy_with_fermi_level_in_mid_gap_eV": 1.05, "growth_for_these_energies": {"favours_the_defect": "most", "chemical_potentials_from_elements_at_0_K_eV": {"Br": -1.22, "O": -3.36}, "in_equilibrium_with": ["solid GaO from our own calculations", "solid GaOBr (structure by analogy)"]}}, "structure": {"cell": {"a": 12.255, "b": 3.039, "c": 5.808, "beta": 103.81}, "sites": [["Ga", "4i", 0.0905, 0, 0.2948], ["Ga", "4i", 0.3413, 0, 0.1855], ["O", "4i", 0.1642, 0, 0.6092], ["O", "4i", 0.1733, 0, 0.0635], ["O", "4i", 0.4963, 0, 0.7562]], "relaxed_in": "r²SCAN", "starting_structure": "a measured one from the Crystallography Open Database"}, "ground_state": {"method": "r²SCAN", "program": "our DFT code", "energy_above_hull_meV_per_atom": 0, "magnetic_order": "none"}, "notes_on_the_results": {"notes": ["Charges from +1 to −1 were calculated, in a supercell of 80 atoms whose images lie 9.5 Å apart. There, at one mean-value k-point, away from Γ, VASP relaxed 33 defect structures with PBEsol, and then, with r²SCAN, the best at each charge that the defect held. A relaxation stops, often at its first step in the second functional, once it is predicted to gain under 4 meV more in the first or 8 meV in the second, and that gain is counted. One that runs out of steps may have up to 50 meV left. The size correction (after Kumagai and Oba) uses a static permittivity of 10.0 to 12.4 by axis. Each of three sites of O had its own search through the charges. The numbers here are for the site O1, on which the defect costs least in r²SCAN, to within 0.05 eV, at a charge of +1.", "Aligned by the mean electrostatic potential, HSE06's valence-band top lies 0.85 eV below r²SCAN's, and its conduction-band bottom 0.33 eV above r²SCAN's, whose gap is 3.00 eV with the supercell's settings. Unless it is said below, a deep level stays put while those edges move, so its depth changes by that edge's shift.", "The formation energies and levels are from single points in our DFT code with r²SCAN, at the same k-point, on the structures that VASP relaxed: the perfect cell's and the defect's at a charge of +1. The elements' energies are our DFT code's too, as the chemical potentials are. The structures, the spins, the orbitals that decide which states count, the band masses and the changes in the larger supercell are VASP's. So are r²SCAN's own gap and band edges above. Any other structure's energy is VASP's, plus the two codes' difference at the nearest of those charges.", "With r²SCAN, VASP also relaxed the states that are stable or nearly so in a larger supercell, of 160 atoms whose images lie 12.2 Å apart, and corrected them likewise. That changed their energies by +0.04 eV at +1. The results include those changes, while the structures and any other state's energy are the first cell's. Counting from the valence-band top, the first cell alone gave (+1/0) shallow, about 0.03 eV from the conduction-band bottom by a hydrogen-like model.", "The level (+1/0) is shallow: no deeper state of its electron was found by a search that began in PBEsol, and a hydrogen-like model with a calculated band mass of 0.26 free-electron masses binds it by roughly 0.03 eV.", "At a charge of +1, it has 3 Ga at 2.42 to 2.45 Å and 5 O at 2.82 to 2.94 Å, where O had 3 Ga at 1.83 to 1.94 Å and 3 O at 2.61 to 2.84 Å, and lies 0.4 Å off the site, and one Ga atom has moved 0.7 Å away from the defect's site.", "At a charge of −1 the extra electrons spread widely from each of the search's usual starting structures that settled in PBEsol, whose conduction band lies too low. So four distorted starting structures were relaxed again at a k-point where that band lies 1.18 eV higher. None gave a settled structure with those electrons localised in the gap. A DX centre isn't ruled out.", "The levels on the other sites are only for information, and are from r²SCAN's energies in the first supercell, counted from HSE06's valence-band top. On O2 it costs 0.79 eV more in mid-gap, and has (+1/0) shallow, about 0.03 eV from the conduction-band bottom by a hydrogen-like model. On O3 it costs 1.07 eV more in mid-gap, and has (+1/0) shallow, about 0.03 eV from the conduction-band bottom by a hydrogen-like model.", "Br₂ and O₂ are taken as no richer than at 1000 K and 1 bar, and all else is at 0 K. With the Fermi level less than 1.04 eV above the valence-band top its energy is below zero, so it would form until it had pushed the Fermi level back. The supercell's shape and volume were held, and the strain around this Br reaches its images, so the formation energies may be too high or too low.", "The functionals r²SCAN, HSE06 and DD-RSH-CAM agree that this defect can turn positive (a donor level), and that it is stable at a charge of +1 and 0. A level counts here however deep it is, and needn't dope the crystal. Further charges may be stable in each. The one level that can be compared is (+1/0): r²SCAN, HSE06 and DD-RSH-CAM make it shallow by the same hydrogen-like model, and differ by under 1% of the gap. These results aren't independent: each hybrid starts from r²SCAN's structures and spins and tries no other charge, and r²SCAN takes HSE06's band edges. The programs differ too, since r²SCAN's energies are our DFT code's and a hybrid's are VASP's, which can account for part of any disagreement."]}, "run_times": {"this_property": ["Our DFT code, r²SCAN single point, 3 runs: from 14 s (10 atoms, 96 k-points) to 74 s (80 atoms, 1 k-point) on 4 vCPUs (Intel Xeon), summing to 1.9 min.", "Our DFT code, HSE06 single point with band energies (10 atoms, 72 k-points, bands at 5 k-points): 32 s on 16 vCPUs (Intel Xeon).", "Our DFT code, r²SCAN single point with band energies (10 atoms, 200 k-points, bands at 4 k-points): 5 s on 4 vCPUs (Intel Xeon).", "Our DFT code, r²SCAN DFPT Γ-point phonons, permittivity and Born charges with their ground state (10 atoms, 96 k-points, further k-points of its own for the field's response): 20 s on 16 vCPUs (Intel Xeon).", "pydefect, finite-size charge corrections, 32 runs: 2 to 3 s each on 4 vCPUs, summing to 80 s.", "Its runs, timed or not, include those on the perfect crystal, and any on an element, but not those behind its hull of competing phases."]}}